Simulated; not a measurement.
{"formula": "PbO2", "space_group": "P4_2/mnm", "property": "relaxed structure and ground state", "method": {"name": "BEEF-vdW", "program": "VASP 6.6.1", "in_general": "The crystal is relaxed with density functional theory in VASP, a plane-wave PAW code, using BEEF-vdW, a nonlocal van der Waals functional that was trained on molecules, solids and surfaces, with spin. DFT starts from a learned potential's guess (PET-MAD or PET-OMat) where that lies near the starting structure, and from the starting structure too where the guess goes far. A few collinear magnetic orders are tried wherever a moment survives, and the relaxation keeps the starting symmetry unless such an order lowers it. All this is at 0 K, for perfectly ordered crystals, without zero-point energy, spin–orbit coupling or a Hubbard U. VASP gives the energies, forces and stresses, and our own optimiser moves the atoms and the cell, with the stress corrected for the finite cutoff."}, "structure": {"cell": {"a": 5.112, "c": 3.467}, "sites": [["Pb", "2a", 0, 0, 0], ["O", "4f", 0.3079, 0.3079, 0]], "relaxed_in": "BEEF-vdW", "starting_structure": "a measured one from the Crystallography Open Database", "before_relaxation": {"space_group": "P4_2/mnm", "cell": {"a": 4.958, "c": 3.388}, "sites": [["Pb", "2a", 0, 0, 0], ["O", "4f", 0.3072, 0.3072, 0]]}}, "values": {"volume_Å3_per_atom": 15.1, "density_g_per_cm3": 8.77, "formation_energy_eV_per_atom": -0.796, "band_gap_eV": 0.0, "magnetic_order": "none"}, "measured": ["Measured at an unlisted temperature: a = 4.958 Å and c = 3.388 Å (Bolzan et al., Acta Crystallographica B, 1997; COD 9014175). The relaxed volume is 8.8% larger. In the measured cell, the relaxed fractional coordinates put every atom within 0.01 Å of its measured place."], "notes_on_the_results": {"notes": ["Relaxed PbO₂: space group P4_2/mnm, 6 atoms in the primitive cell, 15.10 Å³ per atom, 8.77 g/cm³", "Neighbours: Pb has 6 O (4 at 2.22 and 2 at 2.23 Å) [PbO₆ octahedron, angles 77 to 103°]. O has 3 Pb (2 at 2.22 and 1 at 2.23 Å). The shortest Pb–Pb distance is 3.47 Å.", "Formation energy: −0.796 eV per atom, from fcc Pb (space group Fm-3m) and O₂ molecules.", "Magnetism: no moments survive from a start with parallel spins.", "Band gap (BEEF-vdW): none, or under 0.05 eV, as the valence and conduction bands touch or nearly do. The density of states at the Fermi level, averaged over about 0.1 eV, is 0.11 per eV per atom."]}, "run_times": {"this_calculation": ["VASP, BEEF-vdW single point, 2 runs (6 atoms): 31 s (192 k-points) and 32 s (48 k-points, spin-polarised, light settings) on 16 vCPUs (AMD EPYC).", "The learned potential PET-OMat, finite-difference Hessian to precondition DFT's relaxation (6 atoms): 8 s on 4 vCPUs (Intel Xeon).", "VASP, BEEF-vdW relaxation (6 atoms, 175 k-points, 3 steps): 68 s on 16 vCPUs (Intel Xeon).", "VASP, BEEF-vdW single point with band energies (6 atoms, 192 k-points, bands at 557 k-points): 2.6 min on 16 vCPUs (AMD EPYC).", "Together these used 78 vCPU-minutes."]}}